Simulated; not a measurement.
{"formula": "Li6CdI8", "space_group": "Fm-3m", "property": "refractive index and optical absorption", "method": {"name": "r²SCAN+rVV10 by independent particles, moved to HSE06's gap, without excitons, local fields, phonons or spin–orbit coupling", "program": "dft", "known_error": "In our tests on 54 crystals with direct gaps over 1.2 eV, it missed the refractive index measured below the gap by 3% on average, while Abbe numbers were about a quarter too high, and absorption near the edge was often only half the measured."}, "notes": ["If p, d or f levels of I form a band edge, spin–orbit coupling mixes them, which can brighten a weak or forbidden transition, though not one that parity forbids.", "The onsets share the error of HSE06's gap. In our tests on 31 oxides and halides of Zn, Cd, Ga, In, Ge, Sn or Sb, HSE06's gap was nearly always narrower than the measured one, by 0.55 eV on average.", "The remaining notes are on the crystal's structure and ground state.", "The gap of a halide in r²SCAN+rVV10 is typically 25 to 35% too narrow, by our tests.", "With spin–orbit coupling a gap in r²SCAN+rVV10 is usually too narrow, so it needn't be nearer the real one than the gap without."], "caution": "Some of these results are doubtful; see the notes after them.", "structure": {"cell": {"a": 11.962}, "sites": [["Li", "24d", 0, 0.25, 0.25], ["Cd", "4a", 0, 0, 0], ["I", "8c", 0.25, 0.25, 0.25], ["I", "24e", 0.2497, 0, 0]], "relaxed_in": "r²SCAN+rVV10", "starting_structure": "a calculated one, made by putting other elements into a structure from the Materials Project or the Crystallography Open Database and relaxing it with the learned potential PET-OMat"}, "values": {"refractive_index_at_long_wavelengths": 2.05, "electronic_permittivity": 4.22, "refractive_index_at_589_nm": 2.12, "abbe_number": 22, "onset_of_direct_absorption_at_1_per_μm_eV": 3.4, "onset_above_band_gap_eV": 0.15, "onset_of_direct_absorption_at_10_per_μm_eV": 4.82, "direct_absorption_at_589_nm_per_μm": 0, "efficiency_of_an_ideal_solar_cell_0.5_μm_thick_by_direct_absorption_percent": 1.6}, "ground_state": {"method": "r²SCAN+rVV10", "program": "dft", "energy_above_hull_meV_per_atom": 2, "magnetic_order": "none"}, "notes_on_the_results": {"notes": ["Every transition is moved up by 0.54 eV, which makes the least direct gap 3.26 eV, as in HSE06. That is also its band gap, to within 0.02 eV.", "The transition across r²SCAN+rVV10's least direct gap, at Γ, is forbidden or nearly so: its Kane energy 2|p|²/m is under 0.01 eV. The first transition at that point whose mean Kane energy is 1 eV or more lies 0.08 eV higher.", "Up to 10 eV, the mean ε₂, smoothed by 0.1 eV, has peaks of 2.9 at 5.1 eV, 13 at 7.1 eV and 9.6 at 8.0 eV.", "Spin–orbit coupling, which is left out, narrows the least direct gap by 0.29 eV, and may move the onsets by as much."]}, "run_times": {"this_property": ["HSE06 single point with band energies (15 atoms, 3×3×3 k-mesh, bands at 4 k-points): 21 s on 16 vCPUs (Intel Xeon).", "r²SCAN+rVV10 single point with independent-particle optics (15 atoms, 4×4×4 k-mesh, 163 bands, k·p interpolation between the k-points): 89 s on 4 vCPUs (Intel Xeon).", "r²SCAN+rVV10 single point with independent-particle optics (15 atoms, 4×4×4 k-mesh, 1 k-point for the optics, 33 empty bands): 78 s on 4 vCPUs (Intel Xeon).", "Together these used 17 vCPU-minutes."]}}